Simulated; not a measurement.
{"series": "On surfaces of HfO₂ that end in a halide, HCOOH hands one HCOO to a metal atom, and leaves with one of the surface's halogen atoms", "what_changes": "the face or the site", "about": "These values are gathered from the members' own records, and the series may have further members that aren't given here. A pair of members is compared in the methods that have both. The methods disagree on it if two put it in opposite orders, each by more than any stated margin, and it's otherwise too close to tell if one is within that margin. Signs are counted likewise. A percentage is null where the mean size is within the margin. Agreement between methods doesn't show that they're right.", "quantities": [{"quantity": "the barrier from the lowest earlier minimum on the surface to the saddle, in eV", "methods_and_checks": ["A model of a step in thermal atomic layer etching. Materials and reagents are varied systematically, so this pair needn't be a known or workable etch. A star marks what is bound to the surface. Each gas is the one written molecule, though some would condense or form dimers, as those of Al and Ga do strongly. Plane-wave PAW DFT on slabs in the DFT code, with no zero-point terms. A learned potential proposed the structures, r²SCAN+rVV10 converged them, and any other method is a single point on those. This sort missed our check against the temperatures at which chlorosilanes begin to exchange Cl for F on fluoride powders, which tests only an order. Over 14 cases, the path's highest point over the free reagent in r²SCAN+rVV10 put 16 of 22 like pairs (73%) in the measured order, where the mark was 75% and chance gives 50%. No other reagent or sort of surface was tested. Si(CH₃)₄, which doesn't react, lay above SiCl₄ on 5 of the 5 fluorides that have both values, where the mark was 5 of 6. No single step's measured barrier was found. RPBE has no dispersion term, so can put a state that dispersion binds, as it does a large adsorbed molecule, far too high. The methods' agreement is therefore also counted without it. A search with twice the effort and another seed led DFT to a highest saddle or a product over 0.1 eV lower in 8 of 28 repeated cases (by up to 1.19 eV), and to another sort of outcome in 3. On bare oxides alone, it found a lower one in 4 of 7. "], "members": [{"member": "amorphous HfO₂ with 6.7 F per nm²", "note": "F* + HCOOH → HCOO* + HF. H goes to a bridging F of the same Hf atom. In r²SCAN+rVV10 this path's own products lie 0.3 eV above the saddle. In r²SCAN+rVV10 another proposed path, which wasn't followed, has a saddle 0.3 eV lower. The whole face can rebuild to a lower form. Its starting surface lies 0.2 eV above its lowest form. Its own record lists a doubt. It counts from the gas bound at another site.", "r²SCAN+rVV10": 1.13, "HSE06-D3(BJ)": 1.22, "rev-vdW-DF2": 1.09, "RPBE": 1.18, "ωB97M-V": 1.15}, {"member": "chlorinated monoclinic HfO₂(-111), with 9.2 Cl per nm²", "note": "Cl* + HCOOH → HCOO* + HCl. H goes to a bridging Cl of the same Hf atom. It's on the prepared surface, which can rebuild to a lower form. Its own record lists a doubt.", "r²SCAN+rVV10": 1.19, "HSE06-D3(BJ)": 1.23, "rev-vdW-DF2": 1.07, "RPBE": 0.8, "ωB97M-V": 1.39}, {"member": "fluorinated monoclinic HfO₂(-111), with 18.3 F per nm²", "note": "F* + HCOOH → HCOO* + HF. H goes to a terminal F of the same Hf atom. In r²SCAN+rVV10 this path's own products lie 0.4 eV above the saddle. It's on the prepared surface, which can rebuild to a lower form. Its path's highest saddle is another motion's."}], "agreement": {"margin": 0.03, "all methods but RPBE": {"on_each_member's_sign": {"agree": 2, "disagree": 0}, "on_each_pair's_order": {"agree": 0, "disagree": 0, "too_close_to_tell": 1}}, "all methods": {"on_each_member's_sign": {"agree": 2, "disagree": 0}, "on_each_pair's_order": {"agree": 0, "disagree": 1}}, "HSE06-D3(BJ) against r²SCAN+rVV10": {"on_each_member's_sign": {"agree": 2, "disagree": 0}, "on_each_pair's_order": {"agree": 0, "disagree": 0, "too_close_to_tell": 1}, "mean_difference": 0.065, "mean_absolute_difference_as_percent_of_the_mean_size": 5.6, "mean_absolute_difference_in_changes_between_members_as_percent_of_their_mean_size": 83.3}, "rev-vdW-DF2 against r²SCAN+rVV10": {"on_each_member's_sign": {"agree": 2, "disagree": 0}, "on_each_pair's_order": {"agree": 0, "disagree": 0, "too_close_to_tell": 1}, "mean_difference": -0.08, "mean_absolute_difference_as_percent_of_the_mean_size": 6.9, "mean_absolute_difference_in_changes_between_members_as_percent_of_their_mean_size": 133.3}, "ωB97M-V against r²SCAN+rVV10": {"on_each_member's_sign": {"agree": 2, "disagree": 0}, "on_each_pair's_order": {"agree": 1, "disagree": 0}, "mean_difference": 0.11, "mean_absolute_difference_as_percent_of_the_mean_size": 9.5, "mean_absolute_difference_in_changes_between_members_as_percent_of_their_mean_size": 300.0}, "RPBE against r²SCAN+rVV10": {"on_each_member's_sign": {"agree": 2, "disagree": 0}, "on_each_pair's_order": {"agree": 0, "disagree": 1}, "mean_difference": -0.17, "mean_absolute_difference_as_percent_of_the_mean_size": 19.0, "mean_absolute_difference_in_changes_between_members_as_percent_of_their_mean_size": 733.3}}}, {"quantity": "the saddle's energy from the gas, in eV", "methods_and_checks": ["A model of a step in thermal atomic layer etching. Materials and reagents are varied systematically, so this pair needn't be a known or workable etch. A star marks what is bound to the surface. Each gas is the one written molecule, though some would condense or form dimers, as those of Al and Ga do strongly. Plane-wave PAW DFT on slabs in the DFT code, with no zero-point terms. A learned potential proposed the structures, r²SCAN+rVV10 converged them, and any other method is a single point on those. This sort missed our check against the temperatures at which chlorosilanes begin to exchange Cl for F on fluoride powders, which tests only an order. Over 14 cases, the path's highest point over the free reagent in r²SCAN+rVV10 put 16 of 22 like pairs (73%) in the measured order, where the mark was 75% and chance gives 50%. No other reagent or sort of surface was tested. Si(CH₃)₄, which doesn't react, lay above SiCl₄ on 5 of the 5 fluorides that have both values, where the mark was 5 of 6. No single step's measured barrier was found. RPBE has no dispersion term, so can put a state that dispersion binds, as it does a large adsorbed molecule, far too high. The methods' agreement is therefore also counted without it. A search with twice the effort and another seed led DFT to a highest saddle or a product over 0.1 eV lower in 8 of 28 repeated cases (by up to 1.19 eV), and to another sort of outcome in 3. On bare oxides alone, it found a lower one in 4 of 7. "], "members": [{"member": "amorphous HfO₂ with 6.7 F per nm²", "note": "F* + HCOOH → HCOO* + HF. H goes to a bridging F of the same Hf atom. In r²SCAN+rVV10 this path's own products lie 0.3 eV above the saddle. In r²SCAN+rVV10 another proposed path, which wasn't followed, has a saddle 0.3 eV lower. The whole face can rebuild to a lower form. Its starting surface lies 0.2 eV above its lowest form. Its own record lists a doubt.", "r²SCAN+rVV10": -0.36, "HSE06-D3(BJ)": -0.22, "rev-vdW-DF2": -0.2, "RPBE": 0.43, "ωB97M-V": -0.28}, {"member": "chlorinated monoclinic HfO₂(-111), with 9.2 Cl per nm²", "note": "Cl* + HCOOH → HCOO* + HCl. H goes to a bridging Cl of the same Hf atom. It's on the prepared surface, which can rebuild to a lower form. Its own record lists a doubt.", "r²SCAN+rVV10": 0.68, "HSE06-D3(BJ)": 0.77, "rev-vdW-DF2": 0.68, "RPBE": 1.19, "ωB97M-V": 0.89}, {"member": "fluorinated monoclinic HfO₂(-111), with 18.3 F per nm²", "note": "F* + HCOOH → HCOO* + HF. H goes to a terminal F of the same Hf atom. In r²SCAN+rVV10 this path's own products lie 0.4 eV above the saddle. It's on the prepared surface, which can rebuild to a lower form. Its path's highest saddle is another motion's."}], "agreement": {"margin": 0.03, "all methods but RPBE": {"on_each_member's_sign": {"agree": 2, "disagree": 0}, "on_each_pair's_order": {"agree": 1, "disagree": 0}}, "all methods": {"on_each_member's_sign": {"agree": 1, "disagree": 1}, "on_each_pair's_order": {"agree": 1, "disagree": 0}}, "HSE06-D3(BJ) against r²SCAN+rVV10": {"on_each_member's_sign": {"agree": 2, "disagree": 0}, "on_each_pair's_order": {"agree": 1, "disagree": 0}, "mean_difference": 0.115, "mean_absolute_difference_as_percent_of_the_mean_size": 22.1, "mean_absolute_difference_in_changes_between_members_as_percent_of_their_mean_size": 4.8}, "rev-vdW-DF2 against r²SCAN+rVV10": {"on_each_member's_sign": {"agree": 2, "disagree": 0}, "on_each_pair's_order": {"agree": 1, "disagree": 0}, "mean_difference": 0.08, "mean_absolute_difference_as_percent_of_the_mean_size": 15.4, "mean_absolute_difference_in_changes_between_members_as_percent_of_their_mean_size": 15.4}, "ωB97M-V against r²SCAN+rVV10": {"on_each_member's_sign": {"agree": 2, "disagree": 0}, "on_each_pair's_order": {"agree": 1, "disagree": 0}, "mean_difference": 0.145, "mean_absolute_difference_as_percent_of_the_mean_size": 27.9, "mean_absolute_difference_in_changes_between_members_as_percent_of_their_mean_size": 12.5}, "RPBE against r²SCAN+rVV10": {"on_each_member's_sign": {"agree": 1, "disagree": 1}, "on_each_pair's_order": {"agree": 1, "disagree": 0}, "mean_difference": 0.65, "mean_absolute_difference_as_percent_of_the_mean_size": 125.0, "mean_absolute_difference_in_changes_between_members_as_percent_of_their_mean_size": 26.9}}}, {"quantity": "the adsorption energy, in eV", "methods_and_checks": ["A model of a step in thermal atomic layer etching. Materials and reagents are varied systematically, so this pair needn't be a known or workable etch. A star marks what is bound to the surface. Each gas is the one written molecule, though some would condense or form dimers, as those of Al and Ga do strongly. Plane-wave PAW DFT on slabs in the DFT code, with no zero-point terms. A learned potential proposed the structures, r²SCAN+rVV10 converged them, and any other method is a single point on those. This sort missed our check against the temperatures at which chlorosilanes begin to exchange Cl for F on fluoride powders, which tests only an order. Over 14 cases, the path's highest point over the free reagent in r²SCAN+rVV10 put 16 of 22 like pairs (73%) in the measured order, where the mark was 75% and chance gives 50%. No other reagent or sort of surface was tested. Si(CH₃)₄, which doesn't react, lay above SiCl₄ on 5 of the 5 fluorides that have both values, where the mark was 5 of 6. No single step's measured barrier was found. RPBE has no dispersion term, so can put a state that dispersion binds, as it does a large adsorbed molecule, far too high. The methods' agreement is therefore also counted without it. A search with twice the effort and another seed led DFT to a highest saddle or a product over 0.1 eV lower in 8 of 28 repeated cases (by up to 1.19 eV), and to another sort of outcome in 3. On bare oxides alone, it found a lower one in 4 of 7. "], "members": [{"member": "amorphous HfO₂ with 6.7 F per nm²", "note": "F* + HCOOH → HCOO* + HF. The whole face can rebuild to a lower form. Its starting surface lies 0.2 eV above its lowest form. Its own record lists a doubt.", "r²SCAN+rVV10": -1.5, "HSE06-D3(BJ)": -1.44, "rev-vdW-DF2": -1.29, "RPBE": -0.75, "ωB97M-V": -1.43}, {"member": "chlorinated monoclinic HfO₂(-111), with 9.2 Cl per nm²", "note": "Cl* + HCOOH → HCOO* + HCl. It's on the prepared surface, which can rebuild to a lower form. Its own record lists a doubt.", "r²SCAN+rVV10": -0.51, "HSE06-D3(BJ)": -0.46, "rev-vdW-DF2": -0.39, "RPBE": 0.39, "ωB97M-V": -0.5}, {"member": "fluorinated monoclinic HfO₂(-111), with 18.3 F per nm²", "note": "F* + HCOOH → HCOO* + HF. It's on the prepared surface, which can rebuild to a lower form. Its own record lists a doubt.", "r²SCAN+rVV10": -1.29, "HSE06-D3(BJ)": -1.25, "rev-vdW-DF2": -1.04, "RPBE": -0.2, "ωB97M-V": -1.28}], "agreement": {"margin": 0.03, "all methods but RPBE": {"on_each_member's_sign": {"agree": 3, "disagree": 0}, "on_each_pair's_order": {"agree": 3, "disagree": 0}}, "all methods": {"on_each_member's_sign": {"agree": 2, "disagree": 1}, "on_each_pair's_order": {"agree": 3, "disagree": 0}}, "HSE06-D3(BJ) against r²SCAN+rVV10": {"on_each_member's_sign": {"agree": 3, "disagree": 0}, "on_each_pair's_order": {"agree": 3, "disagree": 0}, "mean_difference": 0.05, "mean_absolute_difference_as_percent_of_the_mean_size": 4.5, "mean_absolute_difference_in_changes_between_members_as_percent_of_their_mean_size": 2.0}, "rev-vdW-DF2 against r²SCAN+rVV10": {"on_each_member's_sign": {"agree": 3, "disagree": 0}, "on_each_pair's_order": {"agree": 3, "disagree": 0}, "mean_difference": 0.193, "mean_absolute_difference_as_percent_of_the_mean_size": 17.6, "mean_absolute_difference_in_changes_between_members_as_percent_of_their_mean_size": 13.1}, "ωB97M-V against r²SCAN+rVV10": {"on_each_member's_sign": {"agree": 3, "disagree": 0}, "on_each_pair's_order": {"agree": 3, "disagree": 0}, "mean_difference": 0.03, "mean_absolute_difference_as_percent_of_the_mean_size": 2.7, "mean_absolute_difference_in_changes_between_members_as_percent_of_their_mean_size": 6.1}, "RPBE against r²SCAN+rVV10": {"on_each_member's_sign": {"agree": 2, "disagree": 1}, "on_each_pair's_order": {"agree": 3, "disagree": 0}, "mean_difference": 0.913, "mean_absolute_difference_as_percent_of_the_mean_size": 83.0, "mean_absolute_difference_in_changes_between_members_as_percent_of_their_mean_size": 34.3}}}, {"quantity": "the reaction energy, in eV", "methods_and_checks": ["A model of a step in thermal atomic layer etching. Materials and reagents are varied systematically, so this pair needn't be a known or workable etch. A star marks what is bound to the surface. Each gas is the one written molecule, though some would condense or form dimers, as those of Al and Ga do strongly. Plane-wave PAW DFT on slabs in the DFT code, with no zero-point terms. A learned potential proposed the structures, r²SCAN+rVV10 converged them, and any other method is a single point on those. This sort missed our check against the temperatures at which chlorosilanes begin to exchange Cl for F on fluoride powders, which tests only an order. Over 14 cases, the path's highest point over the free reagent in r²SCAN+rVV10 put 16 of 22 like pairs (73%) in the measured order, where the mark was 75% and chance gives 50%. No other reagent or sort of surface was tested. Si(CH₃)₄, which doesn't react, lay above SiCl₄ on 5 of the 5 fluorides that have both values, where the mark was 5 of 6. No single step's measured barrier was found. RPBE has no dispersion term, so can put a state that dispersion binds, as it does a large adsorbed molecule, far too high. The methods' agreement is therefore also counted without it. A search with twice the effort and another seed led DFT to a highest saddle or a product over 0.1 eV lower in 8 of 28 repeated cases (by up to 1.19 eV), and to another sort of outcome in 3. On bare oxides alone, it found a lower one in 4 of 7. "], "members": [{"member": "amorphous HfO₂ with 6.7 F per nm²", "note": "F* + HCOOH → HCOO* + HF. The whole face can rebuild to a lower form. The surfaces before and after are each in the lowest form that was found with the ligand on that atom, and not the path's own. In that form, 1 of the surface's own O has changed site. That state's energy includes this, on which the methods can differ much. Any moves count from a rebuilt surface, 0.21 eV below the prepared one in r²SCAN+rVV10, in which the Hf atom has 5 F and 1 O as neighbours. An O and an F beside that atom have traded sites. r²SCAN+rVV10 chose those forms, and in RPBE the path's own product is lower. Its own record lists a doubt.", "r²SCAN+rVV10": -0.21, "rev-vdW-DF2": 0.03, "RPBE": 0.94, "HSE06-D3(BJ)": -0.07, "ωB97M-V": -0.35}, {"member": "chlorinated monoclinic HfO₂(-111), with 9.2 Cl per nm²", "note": "No reliable value was found."}, {"member": "fluorinated monoclinic HfO₂(-111), with 18.3 F per nm²", "note": "F* + HCOOH → HCOO* + HF. It's on the prepared surface, which can rebuild to a lower form. The surface after is in the lowest form that was found with the ligand on that atom, and not the path's own. Its own record lists a doubt.", "r²SCAN+rVV10": -0.32, "rev-vdW-DF2": -0.28, "RPBE": -0.06, "HSE06-D3(BJ)": -0.4, "ωB97M-V": -0.35}], "agreement": {"margin": 0.03, "all methods but RPBE": {"on_each_member's_sign": {"agree": 1, "disagree": 0, "too_close_to_tell": 1}, "on_each_pair's_order": {"agree": 0, "disagree": 0, "too_close_to_tell": 1}}, "all methods": {"on_each_member's_sign": {"agree": 1, "disagree": 1}, "on_each_pair's_order": {"agree": 0, "disagree": 0, "too_close_to_tell": 1}}, "rev-vdW-DF2 against r²SCAN+rVV10": {"on_each_member's_sign": {"agree": 1, "disagree": 0, "too_close_to_tell": 1}, "on_each_pair's_order": {"agree": 1, "disagree": 0}, "mean_difference": 0.14, "mean_absolute_difference_as_percent_of_the_mean_size": 52.8, "mean_absolute_difference_in_changes_between_members_as_percent_of_their_mean_size": 181.8}, "HSE06-D3(BJ) against r²SCAN+rVV10": {"on_each_member's_sign": {"agree": 2, "disagree": 0}, "on_each_pair's_order": {"agree": 1, "disagree": 0}, "mean_difference": 0.03, "mean_absolute_difference_as_percent_of_the_mean_size": 41.5, "mean_absolute_difference_in_changes_between_members_as_percent_of_their_mean_size": 200.0}, "ωB97M-V against r²SCAN+rVV10": {"on_each_member's_sign": {"agree": 2, "disagree": 0}, "on_each_pair's_order": {"agree": 0, "disagree": 0, "too_close_to_tell": 1}, "mean_difference": -0.085, "mean_absolute_difference_as_percent_of_the_mean_size": 32.1, "mean_absolute_difference_in_changes_between_members_as_percent_of_their_mean_size": 100.0}, "RPBE against r²SCAN+rVV10": {"on_each_member's_sign": {"agree": 1, "disagree": 1}, "on_each_pair's_order": {"agree": 1, "disagree": 0}, "mean_difference": 0.705, "mean_absolute_difference_as_percent_of_the_mean_size": 266.0, "mean_absolute_difference_in_changes_between_members_as_percent_of_their_mean_size": 809.1}}}]}